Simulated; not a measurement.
{"formula": "La2SiO4(CN2)", "space_group": "P-1", "property": "elastic stiffness", "method": {"name": "r²SCAN, from the stresses under strains of about 1% with the atoms relaxed, at 0 K", "program": "dft", "known_error": "In our tests of r²SCAN on semiconductors and insulators without moments, the bulk modulus was typically 6% from the measured one (167 crystals), and the shear modulus 4%, mostly too high (57)."}, "notes": ["The constants are the independent ones, in Voigt's notation, with x along a and y in the plane of a and b.", "The first three moduli are a polycrystal's, as Hill's means of Reuss's and Voigt's bounds, and they give the sound speeds and the Debye temperature. The hydrostatic bulk modulus is a single crystal's, in the limit of zero pressure. The minimum conductivity is Cahill's estimate of what vibrations alone would carry in the same solid fully disordered, at high temperature, and isn't the crystal's.", "An elastically stable crystal can still have unstable vibrations.", "The remaining notes are on the crystal's structure and ground state.", "The gap in r²SCAN is typically 20 to 30% too narrow, by our tests."], "caution": "Some of these results are doubtful; see the notes after them.", "values": {"bulk_modulus_GPa": 92.9, "shear_modulus_GPa": 41.0, "young_modulus_GPa": 107, "poisson_ratio": 0.31, "elastically_stable": true, "elastic_constants_GPa": {"C11": 208, "C12": 70.4, "C13": 61.4, "C22": 185, "C23": 56.6, "C33": 179, "C44": 21.0, "C55": 38.8, "C66": 48.6, "C14": 19.7, "C15": 8.5, "C16": 10.7, "C24": 24.3, "C25": 14.2, "C26": 15.5, "C34": 20.8, "C35": 12.8, "C36": -9.2, "C45": 3.7, "C46": 3.9, "C56": 7.9}, "density_g_per_cm3": 4.83, "hydrostatic_bulk_modulus_GPa": 80.3, "bulk_modulus_bounds_GPa": [80.3, 105], "shear_modulus_bounds_GPa": [34.6, 47.3], "universal_anisotropy_index": 2.1, "bulk_over_shear_modulus": 2.27, "young_moduli_along_x_y_z_GPa": [168, 138, 138], "linear_compressibilities_along_x_y_z_per_TPa": [3.14, 4.59, 4.73], "longitudinal_sound_speed_km_per_s": 5.52, "transverse_sound_speed_km_per_s": 2.91, "mean_sound_speed_km_per_s": 3.25, "debye_temperature_K": 401, "minimum_lattice_thermal_conductivity_W_per_m_K": 1.1}, "structure": {"cell": {"a": 6.55, "b": 6.817, "c": 6.833, "alpha": 86.99, "beta": 73.47, "gamma": 74.4}, "sites": [["La", "2i", 0.0471, 0.1785, 0.2148], ["La", "2i", 0.4376, 0.2658, 0.6721], ["Si", "2i", 0.4545, 0.7999, 0.8133], ["C", "2i", 0.0618, 0.6799, 0.3047], ["O", "2i", 0.2251, 0.9816, 0.8882], ["O", "2i", 0.3687, 0.1101, 0.3669], ["O", "2i", 0.3856, 0.6348, 0.697], ["O", "2i", 0.4158, 0.2734, 0.0182], ["N", "2i", 0.0228, 0.4325, 0.7601], ["N", "2i", 0.1382, 0.7988, 0.373]], "relaxed_in": "r²SCAN", "starting_structure": "a calculated one from the Open Quantum Materials Database"}, "ground_state": {"method": "r²SCAN", "program": "dft", "energy_above_hull_meV_per_atom": 0, "magnetic_order": "none"}, "notes_on_the_results": {"notes": ["The crystal is so anisotropic that its polycrystal's shear modulus, and what follows from that, is only a rough guide."]}, "run_times": {"this_property": ["r²SCAN relaxation in a fixed cell for the elastic constants, 13 runs (20 atoms, 72 k-points): from 13 s (7 steps) to 31 s (6 steps) on 16 vCPUs, summing to 4.9 min."]}}